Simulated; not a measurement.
{"formula": "ScMnRu2", "space_group": "P4/mmm", "property": "Bader charges", "method": {"name": "r²SCAN, with Bader's analysis of the density", "program": "our DFT code", "known_error": "In our tests on over 100 crystals, our DFT code's and VASP's mean charges of an element differed by 0.01 e in the median, and by about 0.3 e at most, in perchlorates, where our DFT code's match a calculation with all the electrons."}, "notes": ["A Bader charge is not an oxidation state: in a salt it's usually smaller, and in an alloy it also counts how the atoms share the space.", "Our own script averages the atoms' charges, and gives any maximum of the density on a bond between two like atoms of a non-metal or metalloid to those atoms.", "Electrons between the atoms, as in an electride, count as an atom's unless the density has a maximum there.", "The remaining notes are on the crystal's structure and ground state.", "r²SCAN can give a metal moments that are too large, or that the real one lacks, and can choose the wrong order."], "caution": "The crystal's structure or ground state is in some doubt; see the notes after the results.", "structure": {"cell": {"a": 4.341, "c": 3.139}, "sites": [["Sc", "1a", 0, 0, 0], ["Mn", "1c", 0.5, 0.5, 0], ["Ru", "2e", 0, 0.5, 0.5]], "relaxed_in": "r²SCAN", "starting_structure": "a calculated one from the Alexandria database"}, "values": {"mean_charges_e": {"Sc": 1.49, "Mn": 0.57, "Ru": -1.03}, "mean_basin_volumes_Å3": {"Sc": 9.2, "Mn": 11.5, "Ru": 19.2}}, "ground_state": {"method": "r²SCAN", "program": "our DFT code", "energy_above_hull_meV_per_atom": 19, "magnetic_order": "ferromagnetic", "kind_of_order_is_decided_in_this_method": false}, "notes_on_the_results": {"notes": ["The remaining notes are on the crystal's structure and ground state.", "The magnetic order is undecided, since the lowest states are too close to rank with confidence."]}, "run_times": {"this_property": ["Our DFT code, r²SCAN single point with Bader charges (4 atoms, 4,096 k-points, spin-polarised): 56 s on 4 vCPUs (AMD EPYC)."]}}